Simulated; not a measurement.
{"formula": "Y2Fe2B2C", "space_group": "C2/m", "property": "magnetic ground state among collinear orders", "method": {"name": "r²SCAN", "program": "dft", "known_error": "On metals of V to Ni other than oxides and halides in our tests, it told rightly whether a magnet has a net moment or is an antiferromagnet in 82 of 96, made strong magnets' net moments 14% too large on average, and gave moments to 13 of 22 that have no magnetic order. Its competing phases and elements may have used any of our builds. Put on one zero, their energies agreed within 0.13 meV per atom in nine of ten, but about one magnetic run in fifty ended in another state."}, "notes": ["The moments are spins alone, and a site's is that within a sphere whose radius is about 0.4 of its atom's shortest bond.", "r²SCAN puts the magnetic metals Cr, Fe and Co too low in energy beside many of their compounds, so one that has been made can seem unstable, most of all where that element is among its competing phases.", "Plain r²SCAN's moments in the antiferromagnetic metals that we tested were about right where the measured ones are large, but 1 to 2 μB too high where those are about 2 μB or less. Plain r²SCAN also gives moments, small or large, to many metals that have no magnetic order."], "caution": "Some of these results are doubtful; see the notes after them.", "structure": {"cell": {"a": 10.178, "b": 3.564, "c": 6.401, "beta": 126.37}, "sites": [["Y", "4i", 0.4385, 0, 0.6866], ["Fe", "4i", 0.2029, 0, 0.0931], ["B", "4i", 0.1962, 0, 0.7683], ["C", "2a", 0, 0, 0]], "relaxed_in": "r²SCAN", "starting_structure": "a calculated one, made by putting other elements into a structure from the Materials Project or the Crystallography Open Database and relaxing it with the learned potential PET-OMat"}, "values": {"magnetic_order": "antiferromagnetic", "kind_of_order_is_decided_in_this_method": true, "net_moment_μB_per_formula_unit": 0.0, "site_moments_μB": {"Fe": [0.63, -0.63], "B": [0.05, -0.05]}, "list_of_orders": [{"order": "the ground state's order (spins opposed in none of the Fe–Fe pairs at 2.62 Å, all at 3.53 Å, none at 3.57 Å and all at 5.04 Å)", "energy_meV_per_magnetic_atom": -5.8}, {"order": "spins opposed in none of the Fe–Fe pairs at 2.62 Å, all at 3.53 Å, none at 3.57 Å and none at 5.04 Å", "energy_meV_per_magnetic_atom": -4.5}, {"order": "spins opposed in all of the Fe–Fe pairs at 2.62 Å, all at 3.53 Å, none at 3.57 Å and all at 5.04 Å", "energy_meV_per_magnetic_atom": -3.5}, {"order": "spins opposed in all of the Fe–Fe pairs at 2.62 Å, all at 3.53 Å, none at 3.57 Å and none at 5.04 Å (0.5 μB on Fe)", "energy_meV_per_magnetic_atom": -1.7}, {"order": "no moments", "energy_meV_per_magnetic_atom": 0}]}, "ground_state": {"method": "r²SCAN", "program": "dft", "energy_above_hull_meV_per_atom": 45}, "notes_on_the_results": {"notes": ["By their coarse meshes of k-points, the list's energies can be several meV off.", "Spins are parallel out to 2.62 Å, and opposed in 1/3 of the Fe–Fe pairs at 3.56 Å and in all at 5.03 Å. DFT often gives a metal weak moments that the real one lacks, so this one's may not be real.", "This is the lowest state found from 19 collinear starts. The list's distances and energies, per Fe, are from rougher runs with fewer k-points, on the structure relaxed from parallel spins. With the two compared states relaxed and with the full k-points, this state lies 7.4 meV per Fe below the state without moments."]}}